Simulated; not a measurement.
{"formula": "ErSb", "space_group": "Fm-3m", "property": "plasma frequency and Fermi velocity", "method": {"name": "r²SCAN+rVV10", "program": "Our DFT code and BoltzTraP2 26.3.1", "known_error": "In our tests on 28 metals, its plasma frequencies missed the measured ones by 13% in the median and were mostly too high, most of all in the magnets Fe and FeSn, at 1.7 and 2.6 times the measured."}, "notes": ["BoltzTraP2 interpolated the bands from 120 irreducible k-points. The sums over the Fermi surface are at 300 K, without spin–orbit coupling. The plasma frequency is Drude's, unscreened. All electrons are taken to have one mean free path λ, which isn't calculated. Correlations that make electrons heavier are left out.", "The remaining notes are on the crystal's structure and ground state.", "Er is calculated as trivalent, with its 4f electrons held in the core, so their moment and levels are left out. Its PAW file is pslibrary's, regenerated with an added f projector that was set by agreement with VASP.", "The ground state's values with spin–orbit coupling are our DFT code's without it, plus the changes that VASP finds in r²SCAN, since our DFT code can't add it with our PAW files that hold 4f electrons in the core."], "values": {"plasma_frequency_eV": 2.47, "rms_fermi_velocity_1e5_m_per_s": 7.7, "resistivity_times_mean_free_path_1e-16_ohm_m2": 63.3}, "structure": {"cell": {"a": 6.107}, "sites": [["Er", "4a", 0, 0, 0], ["Sb", "4b", 0.5, 0.5, 0.5]], "relaxed_in": "r²SCAN+rVV10", "starting_structure": "a measured one from the Crystallography Open Database"}, "ground_state": {"method": "r²SCAN+rVV10", "program": "our DFT code", "energy_above_hull_meV_per_atom": 0, "magnetic_order_without_4f_moments": "none"}, "notes_on_the_results": {"notes": ["On their own k-mesh, these sums have 0.11 states per eV and atom at the Fermi level."]}, "run_times": {"this_property": ["Our DFT code, r²SCAN+rVV10 single point with band energies, 3 runs (2 atoms, 9×9×9 k-mesh): from 5 s (bands at 56 k-points) to 7 s (bands at 320 k-points) on 4 vCPUs (AMD EPYC), summing to 19 s.", "BoltzTraP2, band interpolation and Boltzmann transport, 2 runs (2 atoms, 4 bands): 6 s (120 irreducible k-points) and 7 s (56 irreducible k-points) on 4 vCPUs (AMD EPYC).", "Together these used 2.1 vCPU-minutes."]}}